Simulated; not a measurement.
{"formula": "VMoB3", "space_group": "Cmcm", "property": "Bader charges", "method": {"name": "r²SCAN, with Bader's analysis of the density", "program": "our DFT code", "known_error": "In our tests on over 100 crystals, our DFT code's and VASP's mean charges of an element differed by 0.01 e in the median, and by about 0.3 e at most, in perchlorates, where our DFT code's match a calculation with all the electrons."}, "notes": ["Sites are numbered by element in the order of the structure's list, and are given only where an element's atoms differ by 0.05 e or more.", "A Bader charge is not an oxidation state: in a salt it's usually smaller, and in an alloy it also counts how the atoms share the space.", "Our own script averages the atoms' charges, and gives any maximum of the density on a bond between two like atoms of a non-metal or metalloid to those atoms.", "Electrons between the atoms, as in an electride, count as an atom's unless the density has a maximum there."], "structure": {"cell": {"a": 3.08, "b": 18.91, "c": 3.025}, "sites": [["V", "4c", 0, 0.0689, 0.25], ["Mo", "4c", 0, 0.7983, 0.25], ["B", "4c", 0, 0.3867, 0.25], ["B", "4c", 0, 0.4778, 0.25], ["B", "4c", 0, 0.663, 0.25]], "relaxed_in": "r²SCAN", "starting_structure": "a calculated one, made by putting other elements into a structure from the Materials Project or the Crystallography Open Database and relaxing it with the learned potential PET-OMat"}, "values": {"mean_charges_e": {"V": 1.32, "Mo": 0.71, "B": -0.68}, "charges_of_unlike_sites_e": {"B1": -0.67, "B2": -0.63, "B3": -0.73}, "mean_basin_volumes_Å3": {"V": 8.1, "Mo": 12.4, "B": 7.8}}, "ground_state": {"method": "r²SCAN", "program": "our DFT code", "energy_above_hull_meV_per_atom": 16, "magnetic_order": "none"}, "run_times": {"this_property": ["Our DFT code, r²SCAN single point with Bader charges (10 atoms, 1,040 k-points): 27 s on 4 vCPUs (AMD EPYC)."]}}